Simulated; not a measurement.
{"formula": "Ca5LaTe6", "space_group": "C2/m", "property": "relaxed structure and formation energy", "method": {"name": "r²SCAN+rVV10", "program": "dft"}, "notes": ["A learned potential took the relaxation's first steps, and DFT finished it. No distortion of lower symmetry was looked for, except any that an order of spins or orbitals brings, so the crystal may be unstable against one.", "The values with spin–orbit coupling rest on a further run, with no atom moved. All the others leave it out.", "The hull is built from a list of measured and predicted phases of these elements, in the same method. Most of those were relaxed by a learned potential and then loosely by DFT, which in a few left the potential's cell as it was.", "The states at the Fermi level are averaged over about 0.1 eV.", "A label such as Ca1 counts that element's sites, in the structure's order.", "The formation energy is relative to fcc Ca, double hcp La and trigonal Te.", "Our list of phases has no other structure of this formula, so none was compared."], "structure": {"cell": {"a": 7.792, "b": 13.479, "c": 7.789, "beta": 109.45}, "sites": [["Ca", "2a", 0, 0, 0], ["Ca", "4g", 0, 0.3346, 0], ["Ca", "4h", 0, 0.167, 0.5], ["La", "2d", 0, 0.5, 0.5], ["Te", "4i", 0.2464, 0, 0.7523], ["Te", "8j", 0.2468, 0.1687, 0.2471]], "relaxed_in": "r²SCAN+rVV10", "before_relaxation": {"source": "a calculated one from the Alexandria database", "space_group": "C2/m", "cell": {"a": 7.842, "b": 13.579, "c": 7.845, "beta": 109.48}, "sites": [["Ca", "2a", 0, 0, 0], ["Ca", "4g", 0, 0.3343, 0], ["Ca", "4h", 0, 0.167, 0.5], ["La", "2d", 0, 0.5, 0.5], ["Te", "4i", 0.247, 0, 0.7519], ["Te", "8j", 0.2474, 0.1683, 0.2477]]}}, "values": {"formation_energy_eV_per_atom": -1.884, "energy_above_hull_meV_per_atom": 29, "cohesive_energy_eV_per_atom": 4.41, "band_gap_eV": 0.0, "states_at_fermi_level_per_eV_per_atom": 0.24, "unenhanced_sommerfeld_coefficient_mJ_per_K2_per_mol_of_atoms": 0.58, "density_g_per_cm3": 4.76, "volume_Å3_per_atom": 32.14, "magnetic_order": "none", "formation_energy_with_spin_orbit_eV_per_atom": -1.876, "band_gap_with_spin_orbit_eV": 0.0, "states_at_fermi_level_with_spin_orbit_per_eV_per_atom": 0.24, "dimensions_of_bonding": 3, "is_polar": false, "nearest_neighbours_Å": {"Ca–Te": 3.14, "La–Te": 3.22}, "neighbours": {"Ca1": "6 Te (2 at 3.14 and 4 at 3.18 Å) [CaTe₆ octahedron]", "Ca2": "6 Te (2 at 3.15, 2 at 3.17 and 2 at 3.18 Å) [CaTe₆ octahedron]", "Ca3": "6 Te at 3.18 Å [CaTe₆ octahedron]", "La": "6 Te at 3.22 Å [LaTe₆ octahedron]", "Te1": "5 Ca (1 at 3.14, 2 at 3.17 and 2 at 3.18 Å) and 1 La at 3.22 Å", "Te2": "5 Ca (1 at 3.15 and 4 at 3.18 Å) and 1 La at 3.22 Å"}, "lowest_mixture_of_other_formulas": [{"formula": "CaTe", "space_group": "Fm-3m", "share_of_atoms": 0.833, "formation_energy_eV_per_atom": -1.927, "structure_is_from": "the Materials Project"}, {"formula": "LaTe", "space_group": "Fm-3m", "share_of_atoms": 0.167, "formation_energy_eV_per_atom": -1.842, "structure_is_from": "the Materials Project"}], "energy_above_that_mixture_meV_per_atom": 29}, "notes_on_the_results": {"notes": ["Through their 6 Te, Ca1 and Ca2 each share edges with 10 Ca and 2 La, and corners with 4 Ca (Ca–Te–Ca 178 to 179°) and 2 La. Through its 6 Te, Ca3 shares edges with 9 Ca and 3 La, and corners with 6 Ca (Ca–Te–Ca 178 to 179°). Through its 6 Te, La shares edges with 12 Ca, and corners with 6 Ca.", "The relaxed crystal is itself among the listed phases, one from Alexandria.", "No lower state came from starting with parallel spins.", "Its Fermi level lies about 0.6 eV above a gap of about 1.6 eV, with 1 electron between them for every 12 atoms."], "on_the_method": {"known_error": "On compounds with a large volume per atom in our tests, it missed measured formation enthalpies by 0.06 eV per atom and volumes by 1.7% on average. Its competing phases and elements may have used any of our builds. Put on one zero, their energies agreed within 0.13 meV per atom in nine of ten, but about one magnetic run in fifty ended in another state."}}, "run_times": {"relaxation_and_ground_state": ["The learned potential PET-MAD, first guess at the structure, which DFT may not use (12 atoms): 16 s on 4 vCPUs (AMD EPYC).", "r²SCAN+rVV10 single point (12 atoms, 3×3×3 k-mesh, spin-polarised): 22 s on 4 vCPUs (AMD EPYC).", "r²SCAN+rVV10 single point, 4 runs (12 atoms): from 7 s (100 k-points, light settings) to 16 s (252 k-points) on 16 vCPUs (AMD EPYC), summing to 46 s.", "r²SCAN+rVV10 relaxation (12 atoms, 96 k-points, 4 steps): 14 s on 16 vCPUs (AMD EPYC).", "r²SCAN+rVV10 single point with band energies (12 atoms, 5×5×5 k-mesh, bands at 189 k-points): 19 s on 16 vCPUs (AMD EPYC).", "r²SCAN+rVV10 single point with density of states (12 atoms, 60 k-points, 480-point k-mesh for the density of states): 15 s on 16 vCPUs (AMD EPYC).", "r²SCAN+rVV10+SOC single point with density of states (12 atoms, 60 k-points, 480-point k-mesh for the density of states): 2.1 min on 16 vCPUs (Intel Xeon).", "Together these used 61 vCPU-minutes."]}}